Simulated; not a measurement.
{"formula": "TiSb(PO4)3", "space_group": "R3c", "property": "dielectric response", "method": {"name": "r²SCAN perturbation theory, at 0 K", "program": "dft"}, "notes": ["The indices and the reflectance, at normal incidence, hold well below the gap and above the vibrations, and the polarisability is by Clausius and Mossotti's relation. A single permittivity is a mean over directions, and the single index and the reflectance follow from the mean electronic permittivity. The principal indices are listed lowest first, and the birefringence is their spread.", "Tensors have x along a and y in the plane of a and b, and a Born tensor is that of the atom at its site's listed position, with a row for each direction of the field. An element's sites are numbered in the structure's order.", "The listed frequencies are harmonic, at Γ and transverse, with each degenerate set given once, and a negative one is imaginary. Stability away from Γ wasn't calculated.", "The values leave out spin–orbit coupling.", "The remaining notes are on the crystal's structure and ground state.", "In a wide-gap oxide of Ti, V, Nb, Ta, Mo or W, the gap in r²SCAN is typically 0 to 15% below the measured edge of absorption, by our tests."], "values": {"static_permittivity": null, "electronic_permittivity": 3.09, "ionic_permittivity": null, "refractive_index": 1.76, "principal_refractive_indices": [1.735, 1.769, 1.769], "birefringence": 0.034, "reflectance_below_the_gap": 0.076, "electronic_polarisability_Å3_per_formula_unit": 22.6, "static_permittivity_tensor": null, "electronic_permittivity_tensor": [[3.13, 0, 0], [0, 3.13, 0], [0, 0, 3.01]], "born_charges_e": [{"site": "Ti", "mean": 6.07, "tensor": [[6.13, -0.09, 0], [0.09, 6.13, 0], [0, 0, 5.94]]}, {"site": "Sb", "mean": 5.27, "tensor": [[5.32, -0.32, 0], [0.32, 5.32, 0], [0, 0, 5.15]]}, {"site": "P", "mean": 4.47, "tensor": [[4.77, 0.36, -0.52], [0.4, 4.44, -0.21], [-1.28, 0.19, 4.2]]}, {"site": "O1", "mean": -2.12, "tensor": [[-1.42, 0.62, 0.69], [0.78, -2.4, -1.53], [0.65, -1.34, -2.54]]}, {"site": "O2", "mean": -1.95, "tensor": [[-1.47, 0.82, 0.35], [0.82, -3.03, -0.53], [0.56, -0.89, -1.35]]}, {"site": "O3", "mean": -1.87, "tensor": [[-1.58, -0.57, -0.65], [-0.57, -1.74, -0.88], [-0.5, -0.74, -2.3]]}, {"site": "O4", "mean": -2.3, "tensor": [[-1.41, -0.96, -0.44], [-1.12, -3.79, -1.24], [-0.69, -1.54, -1.7]]}], "infrared_active_frequencies_cm-1": [-28, 103, 116, 116, 136, 148, 167, 172, 180, 191, 203, 222, 249, 255, 258, 278, 302, 314, 336, 344, 359, 366, 410, 412, 413, 417, 435, 448, 533, 547, 559, 574, 595, 598, 613, 629, 662, 956, 1004, 1015, 1029, 1039, 1062, 1064, 1077, 1092, 1102, 1121, 1244], "permittivity_that_each_adds": null, "other_optical_frequencies_cm-1": [-76, 163, 174, 213, 251, 277, 319, 376, 434, 461, 548, 576, 672, 1065, 1098, 1199, 1284], "highest_polar_longitudinal_frequency_cm-1": 1272}, "structure": {"cell": {"a": 8.542, "c": 21.921}, "sites": [["Ti", "6a", 0, 0, 0.0019], ["Sb", "6a", 0, 0, 0.2169], ["P", "18b", 0.0498, 0.3804, 0.277], ["O", "18b", 0.0246, 0.1951, 0.555], ["O", "18b", 0.0323, 0.1926, 0.2715], ["O", "18b", 0.1679, 0.4568, 0.3351], ["O", "18b", 0.1623, 0.4682, 0.6204]], "relaxed_in": "r²SCAN", "starting_structure": "a calculated one from the Materials Project"}, "ground_state": {"method": "r²SCAN", "program": "dft", "energy_above_hull_meV_per_atom": 0, "magnetic_order": "none"}, "notes_on_the_results": {"notes": ["The static permittivity is too unsure to count as a result. A vibration at Γ is imaginary, at 76i cm⁻¹, so in r²SCAN the crystal would distort, unless zero-point motion or heat holds it. The ions' response holds only at a minimum. Moving the atoms along the vibration at 76i cm⁻¹ would lower the space group to R3. From the electrons and the real vibrations alone, the static permittivity would be 9.60 in the plane of a and b and 8.95 along c, with a mean of 9.38.", "The lowest optical vibration's kinetic energy is 98% O, and the highest one's 66% O and 34% P.", "By site, the lowest vibration's kinetic energy is 36% O2, 30% O4, 17% O3 and 15% O1."], "on_the_method": {"known_error": "In our tests against measurements, in r²SCAN, electronic permittivities under 5, in transition metals' compounds, were typically 10% off (4 crystals)."}}, "run_times": {"this_property": ["r²SCAN DFPT Γ-point phonons, permittivity and Born charges with their ground state (34 atoms, 3×3×3 k-mesh, further k-points of its own for the field's response): 1.8 min on 16 vCPUs (AMD EPYC)."]}}